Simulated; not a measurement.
{"formula": "CsAu3S2", "space_group": "P-3m1", "property": "Bader charges", "method": {"name": "r²SCAN+rVV10, with Bader's analysis of the density", "program": "our DFT code", "known_error": "In our tests on over 100 crystals, our DFT code's and VASP's mean charges of an element differed by 0.01 e in the median, and by about 0.3 e at most, in perchlorates, where our DFT code's match a calculation with all the electrons."}, "notes": ["A Bader charge is not an oxidation state: in a salt it's usually smaller, and in an alloy it also counts how the atoms share the space.", "Our own script averages the atoms' charges, and gives any maximum of the density on a bond between two like atoms of a non-metal or metalloid to those atoms.", "The values leave out spin–orbit coupling.", "The remaining notes are on the crystal's structure and ground state.", "The gap in r²SCAN+rVV10 is typically 20 to 30% too narrow, by our tests.", "With spin–orbit coupling a gap in r²SCAN+rVV10 is usually too narrow, so it needn't be nearer the real one than the gap without."], "caution": "The crystal's structure or ground state is in some doubt; see the notes after the results.", "structure": {"cell": {"a": 6.218, "c": 4.984}, "sites": [["Cs", "1a", 0, 0, 0], ["Au", "3f", 0.5, 0, 0.5], ["S", "2d", "1/3", "2/3", 0.2021]], "relaxed_in": "r²SCAN+rVV10", "starting_structure": "a measured one from the Crystallography Open Database"}, "values": {"mean_charges_e": {"Cs": 0.83, "Au": 0.04, "S": -0.47}, "mean_basin_volumes_Å3": {"Cs": 36.5, "Au": 27.5, "S": 23.9}}, "ground_state": {"method": "r²SCAN+rVV10", "program": "our DFT code", "energy_above_hull_meV_per_atom": 0, "magnetic_order": "none"}, "notes_on_the_results": {"notes": ["The remaining notes are on the crystal's structure and ground state.", "Learned potentials relaxed some other structures of this formula and put them higher, and DFT didn't calculate them, so one may still be lower."]}, "run_times": {"this_property": ["Our DFT code, r²SCAN+rVV10 single point with Bader charges (6 atoms, 252 k-points): 12 s on 4 vCPUs (AMD EPYC)."]}}